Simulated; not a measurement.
{"formula": "KNa2P3O9", "space_group": "P-1", "property": "phonon spectrum", "method": {"name": "harmonic phonons by finite displacements in r²SCAN", "program": "The DFT code for the forces and phonopy 4.13 for the interpolation, with our own scripts for the force constants and sums", "known_error": "In our tests of r²SCAN on insulators without moments, the highest optical frequency at Γ, without any longitudinal shift, was typically 1.3% from the measured one (91 crystals) and the entropy at 298 K 1.2% (62), with nine in ten within about 6 and 4%, but one soft polar mode was 30% too low."}, "notes": ["The force constants are from frozen waves at 8 distinct wavevectors, on a superlattice that is at least 13 Å across.", "The LO–TO splitting is from Born charges and ε∞ found by perturbation theory with r²SCAN.", "The optical frequencies at Γ are without the shift of the longitudinal modes.", "The sums over the modes are given whether or not the crystal survives to each temperature, and leave out anharmonicity and thermal expansion.", "An instability between the calculated wavevectors could be missed, as could a weak one to a uniform strain.", "The Debye temperature is that of a Debye spectrum with the same mean frequency, and can lie far from the usual one, which rests on the sound waves.", "The dispersion's lines are in the reciprocal axes of the conventional cell, and run from Γ up to the wave that doubles the primitive cell. A point with * is interpolated, which is least sure for the lowest branches, and can make a real mode imaginary. At ζ = 0 the longitudinal modes have their shift for that direction.", "Wavevectors q are in the reciprocal axes of the conventional cell.", "The remaining notes are on the crystal's structure and ground state.", "The gap in r²SCAN is typically 20 to 30% too narrow, by our tests."], "values": {"has_imaginary_modes": false, "highest_frequency_cm-1": 1355, "optical_frequencies_at_gamma_cm-1": [55, 67, 72, 75, 76, 82, 92, 102, 103, 106, 117, 122, 138, 138, 140, 142, 146, 148, 160, 162, 165, 171, 173, 178, 183, 186, 191, 197, 198, 218, 219, 225, 228, 282, 290, 297, 300, 302, 308, 320, 322, 328, 332, 360, 363, 368, 370, 379, 380, 456, 463, 501, 502, 509, 510, 512, 520, 524, 529, 532, 535, 629, 632, 674, 678, 726, 750, 763, 770, 802, 805, 927, 930, 944, 960, 1099, 1100, 1101, 1116, 1158, 1161, 1278, 1280, 1283, 1290, 1297, 1310], "highest_longitudinal_frequency_at_gamma_cm-1": 1351, "frequencies_at_zone_boundary_cm-1": {"q = (1/2, 1/2, 1/2)": [26, 56, 59, 70, 75, 82, 86, 99, 101, 101, 110, 115, 119, 126, 126, 130, 132, 135, 143, 148, 153, 153, 156, 160, 172, 176, 180, 182, 186, 197, 198, 203, 214, 215, 225, 239, 284, 290, 297, 300, 303, 308, 320, 322, 328, 329, 363, 365, 369, 370, 375, 376, 456, 463, 500, 503, 509, 510, 511, 520, 526, 531, 532, 532, 632, 635, 677, 685, 728, 755, 759, 775, 802, 805, 933, 935, 949, 956, 1098, 1099, 1102, 1111, 1164, 1168, 1269, 1271, 1288, 1293, 1299, 1355], "q = (1/2, 1/2, 0)": [30, 61, 70, 77, 77, 86, 90, 94, 100, 102, 105, 107, 116, 125, 126, 128, 137, 141, 144, 150, 152, 153, 156, 158, 169, 170, 180, 182, 192, 194, 196, 202, 213, 216, 222, 238, 283, 290, 299, 301, 306, 307, 320, 321, 326, 332, 361, 365, 368, 370, 375, 376, 451, 467, 499, 505, 508, 511, 519, 520, 528, 528, 531, 534, 632, 632, 678, 681, 730, 758, 760, 774, 803, 804, 934, 938, 945, 961, 1099, 1099, 1101, 1112, 1166, 1167, 1270, 1270, 1283, 1288, 1324, 1341], "q = (0, 0, 1/2)": [30, 37, 51, 56, 67, 70, 71, 81, 90, 92, 93, 105, 109, 117, 123, 133, 136, 138, 147, 148, 155, 157, 159, 168, 172, 178, 180, 184, 185, 192, 195, 198, 220, 220, 224, 233, 278, 290, 301, 303, 305, 307, 321, 321, 323, 338, 360, 365, 369, 370, 381, 382, 452, 467, 500, 506, 507, 513, 520, 520, 528, 530, 536, 541, 629, 632, 674, 678, 728, 766, 767, 772, 803, 805, 930, 930, 958, 991, 1100, 1100, 1101, 1136, 1162, 1162, 1280, 1281, 1288, 1297, 1297, 1311], "q = (0, 1/2, 1/2)": [39, 63, 63, 75, 76, 85, 87, 88, 94, 99, 102, 104, 120, 122, 123, 125, 130, 137, 142, 151, 152, 155, 159, 168, 169, 174, 178, 178, 189, 193, 200, 204, 214, 220, 222, 233, 283, 294, 297, 302, 304, 309, 319, 320, 328, 329, 361, 362, 367, 370, 378, 381, 459, 459, 496, 500, 509, 515, 521, 522, 531, 531, 535, 535, 630, 630, 676, 679, 747, 750, 763, 766, 803, 804, 920, 932, 957, 988, 1100, 1104, 1110, 1112, 1159, 1167, 1276, 1281, 1288, 1294, 1311, 1316], "q = (0, 1/2, 0)": [44, 59, 61, 61, 69, 77, 80, 93, 94, 105, 105, 111, 116, 119, 123, 124, 134, 140, 144, 148, 152, 153, 159, 163, 169, 176, 181, 184, 184, 192, 199, 205, 215, 218, 224, 234, 285, 292, 298, 301, 304, 306, 319, 320, 327, 330, 358, 362, 367, 371, 378, 381, 456, 463, 503, 504, 509, 510, 523, 525, 527, 532, 534, 534, 629, 632, 677, 679, 744, 753, 764, 765, 803, 804, 930, 942, 953, 971, 1099, 1106, 1108, 1112, 1163, 1164, 1277, 1277, 1289, 1294, 1312, 1320], "q = (1/2, 0, 0)": [56, 60, 62, 67, 75, 80, 86, 94, 101, 104, 111, 113, 116, 123, 128, 131, 131, 134, 139, 150, 151, 153, 155, 163, 165, 174, 178, 182, 188, 192, 198, 200, 210, 216, 222, 232, 287, 290, 302, 303, 306, 307, 316, 324, 326, 331, 362, 362, 369, 370, 375, 376, 459, 459, 497, 498, 510, 513, 520, 524, 529, 531, 536, 539, 630, 631, 678, 679, 746, 758, 761, 764, 803, 804, 921, 938, 965, 971, 1099, 1101, 1104, 1118, 1162, 1167, 1273, 1280, 1284, 1307, 1310, 1317], "q = (1/2, 0, 1/2)": [56, 61, 64, 68, 78, 82, 87, 92, 95, 103, 104, 108, 118, 124, 125, 130, 131, 133, 141, 145, 148, 159, 161, 163, 169, 175, 175, 184, 186, 188, 199, 205, 209, 215, 225, 236, 286, 292, 299, 301, 305, 307, 317, 322, 326, 331, 361, 362, 369, 369, 376, 377, 455, 463, 500, 507, 508, 511, 524, 526, 526, 529, 532, 538, 630, 632, 678, 680, 741, 750, 765, 767, 803, 804, 924, 942, 959, 967, 1100, 1101, 1109, 1110, 1161, 1168, 1277, 1278, 1283, 1293, 1312, 1329]}, "dispersion_cm-1": {"(ζ, 0, 0)": {"ζ = 0": [0, 0, 0, 55, 67, 72, 75, 76, 82, 92, 103, 105, 110, 118, 122, 138, 140, 141, 142, 146, 149, 160, 162, 165, 171, 177, 183, 184, 190, 191, 198, 200, 218, 222, 225, 239, 282, 290, 297, 300, 302, 308, 320, 322, 328, 336, 362, 363, 368, 372, 379, 380, 456, 463, 501, 502, 509, 511, 520, 523, 529, 530, 535, 538, 630, 632, 674, 680, 737, 759, 763, 770, 802, 805, 930, 943, 960, 971, 1100, 1101, 1105, 1127, 1161, 1161, 1278, 1281, 1284, 1290, 1310, 1318], "ζ = 1/4*": [30, 36, 60, 63, 71, 75, 81, 87, 91, 99, 101, 106, 109, 118, 129, 134, 136, 139, 144, 148, 150, 155, 158, 166, 170, 174, 181, 183, 185, 195, 198, 199, 216, 221, 223, 234, 284, 291, 300, 301, 305, 307, 318, 322, 327, 333, 361, 363, 368, 372, 377, 378, 458, 461, 499, 500, 510, 513, 518, 524, 529, 531, 534, 539, 630, 631, 676, 679, 741, 757, 763, 768, 802, 804, 925, 941, 963, 971, 1100, 1100, 1105, 1123, 1162, 1164, 1275, 1280, 1283, 1301, 1309, 1318], "ζ = 1/2": [56, 60, 62, 67, 75, 80, 86, 94, 101, 104, 111, 113, 116, 123, 128, 131, 131, 134, 139, 150, 151, 153, 155, 163, 165, 174, 178, 182, 188, 192, 198, 200, 210, 216, 222, 232, 287, 290, 302, 303, 306, 307, 316, 324, 326, 331, 362, 362, 369, 370, 375, 376, 459, 459, 497, 498, 510, 513, 520, 524, 529, 531, 536, 539, 630, 631, 678, 679, 746, 758, 761, 764, 803, 804, 921, 938, 965, 971, 1099, 1101, 1104, 1118, 1162, 1167, 1273, 1280, 1284, 1307, 1310, 1317]}, "(0, ζ, 0)": {"ζ = 0": [0, 0, 0, 55, 69, 72, 76, 79, 82, 92, 103, 103, 108, 118, 122, 138, 140, 142, 146, 148, 152, 160, 164, 165, 171, 174, 179, 183, 190, 191, 198, 208, 218, 219, 225, 236, 282, 290, 297, 300, 302, 308, 320, 325, 328, 332, 360, 363, 368, 372, 379, 380, 456, 464, 501, 507, 509, 510, 520, 524, 529, 529, 533, 535, 630, 632, 674, 679, 741, 753, 763, 770, 802, 805, 930, 938, 960, 970, 1100, 1101, 1111, 1117, 1161, 1163, 1278, 1281, 1285, 1290, 1310, 1321], "ζ = 1/4*": [25, 37, 46, 64, 73, 75, 77, 83, 91, 99, 102, 105, 110, 117, 128, 132, 135, 139, 143, 152, 154, 155, 161, 162, 172, 175, 180, 182, 189, 193, 201, 204, 216, 219, 225, 235, 283, 291, 297, 300, 304, 307, 320, 322, 329, 330, 359, 363, 368, 372, 378, 381, 456, 464, 502, 506, 508, 510, 521, 524, 528, 532, 533, 534, 629, 632, 675, 679, 743, 753, 763, 768, 803, 804, 929, 942, 956, 971, 1100, 1103, 1110, 1114, 1162, 1164, 1277, 1279, 1287, 1293, 1311, 1320], "ζ = 1/2": [44, 59, 61, 61, 69, 77, 80, 93, 94, 105, 105, 111, 116, 119, 123, 124, 134, 140, 144, 148, 152, 153, 159, 163, 169, 176, 181, 184, 184, 192, 199, 205, 215, 218, 224, 234, 285, 292, 298, 301, 304, 306, 319, 320, 327, 330, 358, 362, 367, 371, 378, 381, 456, 463, 503, 504, 509, 510, 523, 525, 527, 532, 534, 534, 629, 632, 677, 679, 744, 753, 764, 765, 803, 804, 930, 942, 953, 971, 1099, 1106, 1108, 1112, 1163, 1164, 1277, 1277, 1289, 1294, 1312, 1320]}, "(0, 0, ζ)": {"ζ = 0": [0, 0, 0, 55, 70, 72, 75, 76, 82, 92, 102, 103, 106, 117, 122, 138, 138, 142, 143, 146, 157, 160, 165, 167, 171, 174, 183, 185, 188, 191, 198, 200, 218, 219, 225, 235, 282, 290, 297, 300, 302, 309, 320, 322, 328, 336, 361, 363, 368, 370, 380, 381, 456, 463, 501, 504, 509, 512, 520, 521, 529, 531, 535, 539, 629, 632, 674, 678, 727, 763, 770, 772, 803, 805, 928, 930, 960, 990, 1099, 1100, 1101, 1137, 1161, 1163, 1278, 1282, 1290, 1290, 1303, 1310], "ζ = 1/4*": [20, 23, 46, 55, 65, 70, 72, 74, 87, 91, 98, 106, 110, 118, 125, 136, 137, 138, 146, 148, 154, 160, 164, 166, 173, 175, 183, 184, 187, 192, 196, 199, 219, 219, 225, 234, 280, 290, 300, 301, 304, 308, 320, 322, 326, 337, 360, 364, 369, 370, 381, 382, 454, 466, 500, 505, 508, 513, 520, 521, 529, 531, 535, 540, 629, 632, 674, 678, 727, 764, 768, 772, 803, 805, 929, 930, 959, 991, 1099, 1100, 1101, 1136, 1162, 1162, 1279, 1282, 1289, 1293, 1301, 1310], "ζ = 1/2": [30, 37, 51, 56, 67, 70, 71, 81, 90, 92, 93, 105, 109, 117, 123, 133, 136, 138, 147, 148, 155, 157, 159, 168, 172, 178, 180, 184, 185, 192, 195, 198, 220, 220, 224, 233, 278, 290, 301, 303, 305, 307, 321, 321, 323, 338, 360, 365, 369, 370, 381, 382, 452, 467, 500, 506, 507, 513, 520, 520, 528, 530, 536, 541, 629, 632, 674, 678, 728, 766, 767, 772, 803, 805, 930, 930, 958, 991, 1100, 1100, 1101, 1136, 1162, 1162, 1280, 1281, 1288, 1297, 1297, 1311]}}, "density_of_states": {"bin_width_cm-1": 100, "percent_of_modes": [11, 24, 9, 15, 3, 10, 4, 4, 2, 4, 1, 6, 4, 2]}, "mean_frequency_cm-1": 467, "mean_frequency_by_element_cm-1": {"K": 119, "Na": 172, "P": 627, "O": 517}, "debye_temperature_of_the_mean_frequency_K": 895, "widest_gap_cm-1": 115, "branch_groups": [{"branches": 36, "range_cm-1": [0, 265], "kinetic_energy_percent": {"O": 39, "Na": 33, "K": 17, "P": 12}}, {"branches": 6, "range_cm-1": [278, 309], "kinetic_energy_percent": {"O": 86, "P": 12}}, {"branches": 4, "range_cm-1": [316, 338], "kinetic_energy_percent": {"O": 95}}, {"branches": 6, "range_cm-1": [358, 383], "kinetic_energy_percent": {"O": 78, "P": 21}}, {"branches": 2, "range_cm-1": [451, 467], "kinetic_energy_percent": {"P": 56, "O": 44}}, {"branches": 10, "range_cm-1": [496, 541], "kinetic_energy_percent": {"O": 78, "P": 22}}, {"branches": 2, "range_cm-1": [629, 635], "kinetic_energy_percent": {"O": 62, "P": 37}}, {"branches": 2, "range_cm-1": [674, 686], "kinetic_energy_percent": {"O": 84, "P": 16}}, {"branches": 4, "range_cm-1": [727, 775], "kinetic_energy_percent": {"P": 52, "O": 47}}, {"branches": 2, "range_cm-1": [802, 805], "kinetic_energy_percent": {"O": 89, "P": 11}}, {"branches": 4, "range_cm-1": [920, 998], "kinetic_energy_percent": {"O": 83, "P": 17}}, {"branches": 4, "range_cm-1": [1097, 1142], "kinetic_energy_percent": {"O": 76, "P": 24}}, {"branches": 2, "range_cm-1": [1158, 1169], "kinetic_energy_percent": {"O": 69, "P": 31}}, {"branches": 6, "range_cm-1": [1269, 1355], "kinetic_energy_percent": {"O": 54, "P": 46}}], "zero_point_energy_meV_per_atom": 86.8, "vibrational_free_energy_meV_per_atom": {"50 K": 86, "100 K": 85, "200 K": 74, "298 K": 58, "600 K": -26, "1000 K": -189}, "vibrational_entropy_J_per_K_mol_atoms": {"50 K": 1.8, "100 K": 5.8, "200 K": 13.4, "298 K": 19.5, "600 K": 33.1, "1000 K": 44.7}, "isochoric_heat_capacity_J_per_K_mol_atoms": {"50 K": 3.6, "100 K": 8.2, "200 K": 13.7, "298 K": 16.9, "600 K": 21.6, "1000 K": 23.6}, "isochoric_specific_heat_at_298_K_J_per_g_K": 0.787, "mean_on_site_force_constant_N_per_m": {"K": 39, "Na": 45, "P": 1034, "O": 376}, "rms_displacement_along_one_axis_at_298_K_Å": {"K": 0.152, "Na": 0.137, "P": 0.107, "O": 0.128}, "rms_displacement_along_one_axis_at_0_K_Å": {"K": 0.066, "Na": 0.07, "P": 0.046, "O": 0.064}, "rms_displacement_by_axis_at_298_K_Å": {"K": {"a": 0.159, "b": 0.172, "c": 0.145}, "Na": {"a": 0.127, "b": 0.146, "c": 0.132}, "P": {"a": 0.106, "b": 0.111, "c": 0.1}, "O": {"a": 0.127, "b": 0.133, "c": 0.121}}}, "structure": {"cell": {"a": 6.728, "b": 6.878, "c": 9.449, "alpha": 86.91, "beta": 70.04, "gamma": 75.55}, "sites": [["K", "2i", 0.1588, 0.4648, 0.1628], ["Na", "2i", 0.2274, 0.9273, 0.8294], ["Na", "2i", 0.2851, 0.2166, 0.4869], ["P", "2i", 0.237, 0.7448, 0.4763], ["P", "2i", 0.2931, 0.9547, 0.1942], ["P", "2i", 0.3746, 0.3877, 0.7811], ["O", "2i", 0.0623, 0.6496, 0.5671], ["O", "2i", 0.1492, 0.8723, 0.3503], ["O", "2i", 0.1576, 0.0042, 0.0963], ["O", "2i", 0.248, 0.2659, 0.7386], ["O", "2i", 0.2583, 0.5785, 0.8697], ["O", "2i", 0.3326, 0.867, 0.548], ["O", "2i", 0.3943, 0.1067, 0.2294], ["O", "2i", 0.4317, 0.5682, 0.3662], ["O", "2i", 0.479, 0.7483, 0.1264]], "relaxed_in": "r²SCAN", "starting_structure": "a measured one from the Crystallography Open Database"}, "ground_state": {"method": "r²SCAN", "program": "dft", "energy_above_hull_meV_per_atom": 1, "magnetic_order": "none"}, "notes_on_the_results": {"notes": ["The zone's boundary is listed only where a wave doubles the cell. The softest mode there has 56% of its kinetic energy on O, 30% on P and 10% on K. O moves furthest."]}, "run_times": {"this_property": ["r²SCAN single point, 415 runs: from 6 s (30 atoms, 32 k-points) to 46 s (60 atoms, 16 k-points) on 16 vCPUs, summing to 2.2 h.", "r²SCAN DFPT permittivity and Born charges with their ground state (30 atoms, 24 k-points, further k-points of its own for the field's response): 16 s on 16 vCPUs (AMD EPYC).", "phonopy, phonon spectrum and thermal properties from given force constants (30 atoms): 17 s on 4 vCPUs (AMD EPYC).", "phonopy, phonon density of states from given force constants (30 atoms): 7 s on 4 vCPUs (AMD EPYC).", "phonopy, phonon dispersion from given force constants (30 atoms): 3 s on 4 vCPUs (AMD EPYC).", "Together these used 35 vCPU-hours."]}}